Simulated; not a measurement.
{"formula": "HfTiMoRh", "space_group": "F-43m", "property": "optical response and colour of a metal", "method": {"name": "r²SCAN", "program": "dft", "known_error": "In our tests on 21 metals, its reflectance near 633 nm missed the measured one by 4 percentage points in the median, but by 19 to 28 in copper, TiN and AuAl₂, and in an earlier test by 38 in VN."}, "notes": ["The spectrum is that of independent particles, without local fields or spin–orbit coupling. The free electrons' damping isn't calculated, but taken as 0.1 eV. The transitions between bands are smeared by 0.1 eV, and their lifetimes, which would smooth peaks and dips, are left out.", "A reflectance is a flat surface's at normal incidence, and the colour is that of its mirror reflection in daylight. They and ε are means over polarisations. The film is free-standing and has that mean ε, and the sunlight is AM1.5G. The sphere is far smaller than the wavelength, and a value for a range is a mean over photon energy. The dip is the lowest clear local minimum from 390 to 750 nm, and its place is only rough.", "The lowest plasmon is taken as the first energy at which ε₁ rises through zero with an ε₂ under 2, or under 5 if that zero is sharp. The strongest peak of energy loss can lie far higher. Over 8 eV ε₁ often grazes zero, so the plasmon can be many eV wide, and another zero could have counted. Its energy hasn't been tested against measurement."], "values": {"unscreened_plasma_energy_of_free_electrons_eV": 5.09, "lowest_plasmon_eV": 13.49, "interband_onset_eV": null, "reflectance_percent": {"450 nm": 60, "550 nm": 53, "633 nm": 55, "650 nm": 56}, "permittivity_at_633_nm": {"ε1": 2.7, "ε2": 25}, "dip_in_reflectance": {"wavelength_nm": 560, "reflectance_percent": 53}, "interband_ε2": {"0.5 eV": 66, "0.75 eV": 37, "1 eV": 28, "1.25 eV": 31, "1.5 eV": 36, "2 eV": 24, "3 eV": 23, "5 eV": 11}, "colour_CIELAB": {"L*": 79, "a*": 2, "b*": -6, "C*": 6}, "sunlight_absorbed_by_an_opaque_piece_percent": 39, "daylight_through_a_10_nm_film_percent": 17, "absorption_of_a_small_sphere_in_water_um2_per_um3": {"400 to 700 nm": 9.4, "700 to 1350 nm": 4.1}, "mean_interband_ε2_from_800_to_2500_nm": 36}, "structure": {"cell": {"a": 6.379}, "sites": [["Hf", "4a", 0, 0, 0], ["Ti", "4b", 0.5, 0.5, 0.5], ["Mo", "4c", 0.25, 0.25, 0.25], ["Rh", "4d", 0.75, 0.75, 0.75]], "relaxed_in": "r²SCAN", "starting_structure": "a calculated one from the Alexandria database"}, "ground_state": {"method": "r²SCAN", "program": "dft", "energy_above_hull_meV_per_atom": 55, "magnetic_order": "none"}, "notes_on_the_results": {"notes": ["The mean ε₁ first rises through zero at 1.06 eV, but with an ε₂ of 30 that is too damped to count as a plasmon. The lowest zero that is sharp, or has little loss, is the plasmon at 13.49 eV.", "Up to 8 eV, the mean ε₂ of the transitions between bands has local peaks of 37 at 1.5 eV and 34 at 2.5 eV. It is already over 1 at 0.3 eV, the lowest energy that is looked at, so no onset is given. A clear window, in which it stays under 1 just above the plasmon, is looked for only where the plasmon lies under 5 eV.", "The absorption of a small sphere of it in water has no strong, clear peak between 0.5 and 5 eV, but rises to 50 μm² per μm³ by 5 eV. The sphere's plasmon needs ε₁ near −3.5 and a small ε₂."]}, "run_times": {"this_property": ["r²SCAN single point with independent-particle optics (4 atoms, 1,024 k-points, 76 bands, k·p interpolation between the k-points): 44 s on 4 vCPUs (Intel Xeon)."]}}